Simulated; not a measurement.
{"defect": "a vacancy of O", "place": "6.5 Å into the amorphous In₂O₃ from interface 1, amorphous In₂O₃ under amorphous HfO₂", "stack": "amorphous HfO₂ on amorphous In₂O₃", "series": ["the O vacancy in a stack of amorphous HfO₂ on amorphous In₂O₃, by its depth at interface 1, amorphous In₂O₃ under amorphous HfO₂"], "model": "The clean cell has 250 atoms and is 11.0 × 11.0 Å in the plane. It repeats 14 Å of amorphous In₂O₃ and 12 Å of amorphous HfO₂, with no vacuum. The periodic stack has 14 Å of amorphous In₂O₃ and 12 Å of amorphous HfO₂, with two abrupt interfaces and no hydrogen. Both glasses were melted and quenched together, with walls to keep their cations from mixing, on the learned potential NEP89, and then annealed on the learned potential PET-MAD, while a restraint kept the layers from polarising along the normal. This one was chosen from 8 that r²SCAN relaxed, by their energies, gaps, built-in fields and odd coordinations. r²SCAN aged it by keeping whichever of 420 local disturbances lowered it without ordering the glass further, and relaxed its atoms and its period at a fixed area. It is one model of many possible local structures.", "method": "Plane-wave PAW DFT in our DFT code, with waves that fade out about a cutoff of 510 eV and end at 561, the one k-point (¼, ¼, ¼) and 0.01 eV of Gaussian smearing. The meta-GGA r²SCAN and the screened hybrid HSE06 each relaxed all the atoms, at a fixed lattice. The learned potential PET-MAD, which knows no charge, relaxed 50 starts near this site and proposed 12 forms. Rough neutral single points, and then the relaxed states' orbitals, suggested which charges could be stable with the Fermi level between about -0.2 and 2.3 eV on HSE06's scale below. No charge past ±4 was tried, nor past ±2 in a cell that differs from the clean one only by an O atom or an added H. r²SCAN relaxed the likeliest forms, and some that were built by rule, with the charge +2, +1 or 0. In each charge that it held, it also relaxed any new form among the lowest two that another learned potential found from those forms and 32 or more distortions. That search had two rounds, whose starts and forms are counted together, repeats included. The second had more and other distortions, and handed up to twice as many forms to r²SCAN. HSE06 relaxed the lowest of them and further starts, with the charge +2, +1 or 0. Each charge's lowest state was then solved again, in every functional, with a free spin and a search for lower electronic states. A charge counts only if it stays at the defect. Its periodic images are removed by this study's own solution of Komsa and Pasquarello's model, with a Gaussian charge and a fitted dipole between layers of calculated permittivity, lined up at the far atoms. As a check, HSE06 relaxed each state again in a cell of twice the area, without that search. A layer's band edges are calculated apart, in the same functional on a k-mesh, and lined up by the potential at its inner atoms. They are the bulk material's, and lack a thin layer's confinement, though a monolayer's are those of the lone sheet. A crystal's have r²SCAN's shift from spin–orbit coupling, which nothing else has, and a glass's lie in the tails of its bands. No energy has vibrations or temperature.", "known_errors": "Against 10 measured levels of dangling bonds at Si and SiC under SiO₂, HSE06 was 0.58 eV off on average (28% of the gap). That failed our check, as it did no better between like cases than predicting no change. On Si its +1/0 levels were on average 0.31 eV too low (28%), and its 0/−1 levels 0.13 eV too high (12%). On SiC those of a C adatom over a second-layer C, which may not be the measured centre, were 2.01 eV too high (62%). Against 46 measured levels of main-group defects in bulk crystals, placed in the middle of such stacks' channels, HSE06 gave a value for 43, and was 0.13 eV off on average (7% of the gap). That missed our marks, but beat predicting no change between like cases. Against 24 measured levels of transition metals placed likewise, HSE06 was 0.18 eV off on average (13% of the gap). That passed our check. Against 9 measured levels in insulators, which are less surely assigned, HSE06 gave a value for 7, and was 0.54 eV off on average (8% of the insulator's calculated gap), mostly too low. That missed our marks, but beat predicting no change between like cases. Against 36 measured valence offsets at insulators, HSE06 was 0.73 eV off on average (36% of their size), mostly too low. That missed our marks, but beat predicting no change between like cases. HSE06's isotropic hyperfine couplings were a median of 22% from 9 measured ones. That missed our marks, but beat predicting no change between like cases. A 4×4 k-mesh moved r²SCAN's formation energies of seven defects by up to 0.03 eV (about 1%) in a stack on Si that is 12 Å wide, and a Si vacancy's by 0.18 eV (about 5%) in one of 11 Å. The search for forms had one round unless the method says two, and it can miss a lower one, above all in a glass. After one round, a harder search put some charge over 0.1 eV lower in r²SCAN in 18 of 70 random defects, by 0.55 eV on average (19% of those formation energies) and up to 1.3. After two, a third round did so in 8 of 50 others, by 0.47 eV on average (23% of those formation energies) and up to 1.0. A state with fewer than two unpaired electrons had our DFT code's light search for lower electronic states, and its standard one lowered none of 180 such states. In 139 defects, VASP's r²SCAN levels on the same structures differed by 0.02 eV on average (0.8% of the first layer's HSE06 gap).", "notes": ["In a cell of twice the area, charge +1 didn't stay at the defect or gave no result, so it may be bound only by the small cell.", "No vacancy was annealed. An ionic glass can close up around an ionised one, so charge +2 may reach lower forms, which would raise its levels. In two bulk cells of amorphous IGZO, anneals gained 0.5 to 0.9 eV, though much of that may have been the glass's own ageing.", "A level within about 1 eV of an edge of amorphous In₂O₃ may be that of a carrier which the glass traps by itself, beside the defect.", "At a level outside the gap of amorphous In₂O₃, one of the two charges would in time give its carrier to those bands. It stays at the defect here, since this thin cell's gap is wider or its own atoms hold it."], "conventions": "Edges, levels and orbitals count from each functional's own valence edge of amorphous In₂O₃, where that layer comes nearest to the defect. A formation energy has the Fermi level there, and exchanges atoms with O₂ molecules. Atoms keep their numbers in the clean stack. The near atoms' places count from the defect's centre, with z across the layers. Each is at its periodic image nearest that, so a bond may cross the cell's edge. An IAO charge is an atom's charge in our DFT code's intrinsic atomic orbitals. A distortion includes any shift of whole layers against each other, which so small a cell can exaggerate.", "the_site_in_the_clean_stack_in_HSE06": {"atoms": [{"atom": "O86", "bonds_angstrom": ["In 2.180", "In 2.213", "In 2.278", "In 2.405"], "bond_angles_degrees": [89.7, 93.2, 94.8, 97.6, 108.0, 159.4], "iao_charge": -0.83}], "distances_between_its_neighbours_angstrom": [3.24, 3.26, 3.35, 3.45, 3.55, 4.54]}, "band_edges_eV": {"HSE06": {"amorphous In₂O₃": {"valence": 0.0, "conduction": 2.04}, "amorphous HfO₂": {"valence": -0.2, "conduction": 5.36}}, "HISS": {"amorphous In₂O₃": {"valence": 0.0, "conduction": 2.96}, "amorphous HfO₂": {"valence": -0.22, "conduction": 6.14}}, "TASK": {"amorphous In₂O₃": {"valence": 0.0, "conduction": 2.02}, "amorphous HfO₂": {"valence": -0.19, "conduction": 5.13}}, "r²SCAN": {"amorphous In₂O₃": {"valence": 0.0, "conduction": 1.12}, "amorphous HfO₂": {"valence": -0.18, "conduction": 4.26}}}, "lowest held charges as the Fermi level rises through the gap of amorphous In₂O₃": {"HSE06": ["+2"], "HISS": ["+2"], "TASK": ["+2", "0"], "r²SCAN": ["+2"]}, "charge_transition_levels": [{"charges": "+2/+1", "eV": {"HSE06": 2.52, "HISS": 3.31, "TASK": 2.17, "r²SCAN": 1.67}, "against amorphous In₂O₃": {"over the conduction edge": ["HSE06", "HISS", "TASK", "r²SCAN"]}, "in_HSE06": {"both_charges_can_be_the_lowest": false, "from the edges of amorphous In₂O₃, eV": {"over_valence": 2.52, "under_conduction": -0.48}, "from the edges of amorphous HfO₂, eV": {"over_valence": 2.72, "under_conduction": 2.84}, "at the fixed atoms of charge +1": {"vertical_level_eV": 2.06, "relaxation_energy_eV": 0.46}}}, {"charges": "+2/0", "eV": {"HSE06": 2.49, "HISS": 3.21, "TASK": 1.97, "r²SCAN": 1.66}, "against amorphous In₂O₃": {"over the conduction edge": ["HSE06", "HISS", "r²SCAN"], "in the gap": ["TASK"]}, "in_HSE06": {"both_charges_can_be_the_lowest": true, "mass_weighted_distortion_angstrom_root_u": 13.8, "note": "The two charges differ in their bonds, so the distortion and any relaxation energy include that rebonding, which may have a barrier.", "from the edges of amorphous In₂O₃, eV": {"over_valence": 2.49, "under_conduction": -0.46}, "from the edges of amorphous HfO₂, eV": {"over_valence": 2.69, "under_conduction": 2.86}, "eV in a cell of twice the area": 2.43}}, {"charges": "+1/0", "eV": {"HSE06": 2.47, "HISS": 3.11, "TASK": 1.76, "r²SCAN": 1.66}, "against amorphous In₂O₃": {"over the conduction edge": ["HSE06", "HISS", "r²SCAN"], "in the gap": ["TASK"]}, "in_HSE06": {"both_charges_can_be_the_lowest": false, "note": "The two charges differ in their bonds, so the distortion and any relaxation energy include that rebonding, which may have a barrier.", "from the edges of amorphous In₂O₃, eV": {"over_valence": 2.47, "under_conduction": -0.43}, "from the edges of amorphous HfO₂, eV": {"over_valence": 2.66, "under_conduction": 2.89}, "at the fixed atoms of charge 0": {"vertical_level_eV": 1.78, "relaxation_energy_eV": 0.69}}}], "U = E(q+1) + E(q−1) − 2E(q), in eV, by q": {"+1": {"HSE06": -0.05, "HISS": -0.2, "TASK": -0.4, "r²SCAN": -0.01}}, "charge_states": [{"charge": "+2", "formation_energy_eV": {"HSE06": -1.43, "HISS": -2.34, "r²SCAN": 0.48}, "in_HSE06": {"net_spin_moment_mu_B": 0, "atoms": [{"atom": "In30", "bonds_angstrom": {"O217": 2.001, "O173": 2.034, "O70": 2.105, "O128": 2.129}, "bond_angles_degrees": [86.2, 101.0, 108.9, 113.3, 116.0, 126.9], "iao_charge": 1.22, "iao_charge_in_the_clean_stack": 1.22}, {"atom": "In52", "bonds_angstrom": {"O71": 2.056, "O66": 2.09, "O99": 2.094, "O83": 2.122, "O233": 2.241}, "iao_charge": 1.22, "iao_charge_in_the_clean_stack": 1.21}, {"atom": "In4", "bonds_angstrom": {"O66": 2.092, "O85": 2.108, "O79": 2.119, "O69": 2.211, "O70": 2.236}, "iao_charge": 1.22, "iao_charge_in_the_clean_stack": 1.22}, {"atom": "In34", "bonds_angstrom": {"O226": 2.035, "O88": 2.059, "O194": 2.267, "O85": 2.279, "O217": 2.281}, "iao_charge": 1.23, "iao_charge_in_the_clean_stack": 1.23}, {"atom": "In13", "bonds_angstrom": {"O60": 2.052, "O185": 2.055, "O56": 2.116, "O84": 2.118, "O174": 2.22}, "iao_charge": 1.19, "iao_charge_in_the_clean_stack": 1.19}, {"atom": "O90", "bonds_angstrom": {"In1": 2.104, "In38": 2.111, "Hf146": 2.277}, "bond_angles_degrees": [99.7, 103.2, 109.8], "iao_charge": -0.83, "iao_charge_in_the_clean_stack": -0.81}, {"atom": "In20", "bonds_angstrom": {"O97": 2.019, "O104": 2.029, "O233": 2.035, "O70": 2.193}, "bond_angles_degrees": [97.4, 106.9, 106.9, 107.6, 107.9, 128.6], "iao_charge": 1.25, "iao_charge_in_the_clean_stack": 1.24}, {"atom": "O117", "bonds_angstrom": {"In39": 2.092, "In23": 2.12, "In45": 2.131}, "bond_angles_degrees": [95.5, 111.1, 127.5], "iao_charge": -0.82, "iao_charge_in_the_clean_stack": -0.82}], "distances_across_the_defect_angstrom": {"In52–In4": 3.64, "In30–In34": 3.67, "In30–In4": 3.68, "In4–In34": 3.98, "In30–In52": 4.21, "In52–In34": 5.37}, "new_bonds_angstrom": {"In13–O174": 2.22, "In51–O61": 2.27}, "broken_bonds_angstrom": {"In13–O90": 2.87, "In20–O117": 2.75, "In24–O61": 3.07, "In39–O109": 2.82, "In51–O83": 2.82}, "largest_move_of_a_host_atom_angstrom": {"within 5 Å": 0.54, "beyond": 0.55}, "included_correction_for_periodic_images_eV": 0.12, "near_atoms_angstrom": {"In30": [0.72, 0.37, 2.26], "In4": [-1.73, 1.77, -0.1], "In52": [1.45, 1.23, -1.79], "O70": [-0.37, 2.06, 1.66], "O85": [-2.6, 0.06, 0.77], "O66": [-0.09, 2.5, -1.19], "O69": [-2.1, 0.53, -1.88], "O128": [2.58, 0.16, 1.26], "In34": [-1.75, -2.04, 1.02], "O217": [-0.56, -1.1, 2.72], "O99": [0.81, -0.32, -3.05], "In41": [-1.09, -1.41, -2.66], "O194": [-2.46, -2.06, -1.13], "O226": [-0.14, -3.28, 0.99], "O233": [2.36, 2.64, -0.31], "O83": [3.27, 0.16, -1.56], "O58": [0.42, -2.85, -2.27], "In20": [1.05, 3.57, 0.95], "In39": [0.66, -4.22, -0.63], "O173": [1.79, 1.13, 3.81], "O88": [-3.47, -2.07, 2.15], "O79": [-3.27, 3.22, -0.17], "O71": [2.53, 2.38, -3.11], "In1": [-1.59, 2.92, 3.52], "O97": [-0.3, 5.01, 0.52], "In45": [2.97, 4.04, -1.86], "O104": [2.12, 4.22, 2.54], "O90": [-0.82, 1.77, 5.11], "O117": [2.34, -5.46, -0.48], "In23": [4.13, -4.34, -0.55], "In38": [1.2, 2.27, 5.45], "O84": [-4.04, -0.71, 4.49], "O185": [-1.75, -1.92, 5.68], "In13": [-2.73, -0.15, 6.06], "O60": [-3.64, 1.66, 6.4], "O56": [-1.4, 0.65, 7.5], "Hf146": [-1.76, 2.73, 6.95], "O174": [-4.11, -1.55, 7.08]}}, "change of HSE06's formation energy in a cell of twice the area, eV": 0.12, "higher_forms_without_the_electronic_search": {"r²SCAN": [{"eV_higher": 0.08, "net_spin_moment_mu_B": 0, "new_bonds_angstrom": {"In13–O174": 2.3, "In34–O64": 2.45}, "broken_bonds_angstrom": {"In13–O90": 2.62}}]}}, {"charge": "+1", "formation_energy_eV": {"HSE06": 1.09, "HISS": 0.96, "r²SCAN": 2.15}, "in_HSE06": {"net_spin_moment_mu_B": 1, "atoms": [{"atom": "In30", "bonds_angstrom": {"O217": 2.021, "O173": 2.062, "O70": 2.121, "O128": 2.138}, "bond_angles_degrees": [84.5, 98.5, 108.5, 109.4, 118.2, 128.6], "iao_charge": 1.15, "iao_charge_in_the_clean_stack": 1.22}, {"atom": "In52", "bonds_angstrom": {"O71": 2.079, "O66": 2.108, "O99": 2.111, "O83": 2.141, "O233": 2.236}, "iao_charge": 1.16, "iao_charge_in_the_clean_stack": 1.21}, {"atom": "In4", "bonds_angstrom": {"O66": 2.095, "O85": 2.114, "O79": 2.14, "O69": 2.22, "O70": 2.237}, "iao_charge": 1.18, "iao_charge_in_the_clean_stack": 1.22}, {"atom": "In34", "bonds_angstrom": {"O226": 2.04, "O88": 2.072, "O85": 2.256, "O217": 2.27, "O194": 2.292}, "iao_charge": 1.2, "iao_charge_in_the_clean_stack": 1.23}, {"atom": "In13", "bonds_angstrom": {"O60": 2.051, "O185": 2.053, "O84": 2.111, "O56": 2.114, "O174": 2.231}, "iao_charge": 1.18, "iao_charge_in_the_clean_stack": 1.19}, {"atom": "O90", "bonds_angstrom": {"In38": 2.104, "In1": 2.12, "Hf146": 2.247}, "bond_angles_degrees": [103.8, 103.8, 109.4], "iao_charge": -0.83, "iao_charge_in_the_clean_stack": -0.81}, {"atom": "In24", "bonds_angstrom": {"O107": 2.039, "O202": 2.085, "O68": 2.159, "O84": 2.165, "O174": 2.337}, "iao_charge": 1.22, "iao_charge_in_the_clean_stack": 1.22}, {"atom": "O61", "bonds_angstrom": {"In5": 2.118, "In7": 2.312, "In51": 2.324, "In12": 2.336}, "bond_angles_degrees": [90.4, 94.7, 101.2, 102.1, 123.2, 137.2], "iao_charge": -0.82, "iao_charge_in_the_clean_stack": -0.83}], "distances_across_the_defect_angstrom": {"In30–In34": 3.56, "In30–In4": 3.58, "In52–In4": 3.59, "In4–In34": 3.92, "In30–In52": 4.02, "In52–In34": 5.25}, "new_bonds_angstrom": {"In13–O174": 2.23, "In51–O61": 2.32}, "broken_bonds_angstrom": {"In13–O90": 2.88, "In24–O61": 3.02, "In39–O109": 2.69, "In51–O83": 2.83}, "largest_move_of_a_host_atom_angstrom": {"within 5 Å": 0.47, "beyond": 0.54}, "hirshfeld_spins": {"In30": 0.1, "In52": 0.08, "In4": 0.06, "In34": 0.04}, "hyperfine_couplings_MHz": [{"atom": "In30", "isotope": "In-115", "isotropic": 958.1, "principal_values": [945.2, 947.0, 982.1]}, {"atom": "In4", "isotope": "In-115", "isotropic": 700.7, "principal_values": [698.3, 699.6, 704.2]}, {"atom": "In52", "isotope": "In-115", "isotropic": 679.2, "principal_values": [668.8, 669.0, 699.8]}, {"atom": "In34", "isotope": "In-115", "isotropic": 379.8, "principal_values": [375.7, 376.4, 387.3]}], "localised_orbitals": [{"eV": 2.3, "spin": "up", "filling": 1.0, "share_on_the_near_atoms": 0.53, "largest_shares": {"In30": 0.09, "In52": 0.07, "In4": 0.04, "O70": 0.04}}], "included_correction_for_periodic_images_eV": 0.02, "near_atoms_angstrom": {"In30": [0.73, 0.36, 2.13], "In4": [-1.69, 1.78, -0.09], "In52": [1.43, 1.19, -1.74], "O85": [-2.6, 0.08, 0.77], "O70": [-0.37, 2.12, 1.69], "In34": [-1.71, -1.98, 1.02], "O66": [-0.08, 2.54, -1.19], "O69": [-2.1, 0.55, -1.89], "O128": [2.66, 0.13, 1.23], "O217": [-0.56, -1.07, 2.75], "In41": [-1.07, -1.35, -2.62], "O99": [0.82, -0.31, -3.09], "O194": [-2.47, -2.04, -1.14], "O226": [-0.13, -3.27, 1.02], "O233": [2.36, 2.61, -0.29], "O83": [3.27, 0.1, -1.58], "O58": [0.42, -2.82, -2.25], "O173": [1.79, 1.07, 3.75], "In51": [3.97, -1.54, 0.61], "O88": [-3.44, -2.08, 2.15], "O79": [-3.26, 3.23, -0.19], "O71": [2.52, 2.34, -3.09], "In1": [-1.56, 2.94, 3.51], "In7": [-4.25, -0.13, 2.38], "In5": [3.72, 0.86, 3.08], "O90": [-0.8, 1.8, 5.14], "O61": [4.65, -1.02, 2.77], "In38": [1.25, 2.21, 5.38], "In12": [3.76, -3.03, 3.56], "O84": [-4.02, -0.7, 4.49], "O185": [-1.75, -1.9, 5.7], "In13": [-2.73, -0.13, 6.06], "O202": [4.83, 1.15, 4.76], "O107": [3.87, -2.2, 5.49], "O60": [-3.65, 1.67, 6.39], "O56": [-1.4, 0.65, 7.5], "Hf146": [-1.75, 2.75, 6.94], "In24": [5.19, -0.67, 5.72], "O174": [-4.12, -1.54, 7.08], "O68": [5.0, 0.45, 7.55]}}}, {"charge": "0", "formation_energy_eV": {"HSE06": 3.55, "HISS": 4.07, "r²SCAN": 3.81}, "in_HSE06": {"net_spin_moment_mu_B": 0, "atoms": [{"atom": "In30", "bonds_angstrom": {"O217": 2.071, "O173": 2.137, "O70": 2.195, "O128": 2.206}, "bond_angles_degrees": [79.5, 89.5, 98.3, 104.1, 126.8, 128.8], "iao_charge": 0.98, "iao_charge_in_the_clean_stack": 1.22}, {"atom": "In52", "bonds_angstrom": {"O71": 2.174, "O66": 2.186, "O99": 2.188, "O83": 2.245, "O233": 2.252}, "iao_charge": 0.98, "iao_charge_in_the_clean_stack": 1.21}, {"atom": "In4", "bonds_angstrom": {"O66": 2.09, "O85": 2.105, "O79": 2.169, "O70": 2.215, "O69": 2.253}, "iao_charge": 1.17, "iao_charge_in_the_clean_stack": 1.22}, {"atom": "In34", "bonds_angstrom": {"O226": 2.037, "O88": 2.09, "O217": 2.205, "O85": 2.221, "O194": 2.357}, "iao_charge": 1.18, "iao_charge_in_the_clean_stack": 1.23}, {"atom": "In13", "bonds_angstrom": {"O60": 2.052, "O185": 2.063, "O84": 2.07, "O56": 2.098, "O174": 2.206}, "iao_charge": 1.18, "iao_charge_in_the_clean_stack": 1.19}, {"atom": "O90", "bonds_angstrom": {"In38": 2.096, "In1": 2.13, "Hf146": 2.213}, "bond_angles_degrees": [104.8, 108.1, 109.1], "iao_charge": -0.83, "iao_charge_in_the_clean_stack": -0.81}], "distances_across_the_defect_angstrom": {"In30–In34": 3.38, "In30–In4": 3.39, "In30–In52": 3.4, "In52–In4": 3.43, "In4–In34": 3.82, "In52–In34": 4.84}, "new_bonds_angstrom": {"In13–O174": 2.21}, "broken_bonds_angstrom": {"In13–O90": 2.97}, "largest_move_of_a_host_atom_angstrom": {"within 5 Å": 0.3, "beyond": 0.58}, "localised_orbitals": [{"eV": 1.96, "spin": "both", "filling": 1.0, "share_on_the_near_atoms": 0.73, "largest_shares": {"In30": 0.16, "In52": 0.15, "O128": 0.06, "O70": 0.05}}], "included_correction_for_periodic_images_eV": 0.0, "near_atoms_angstrom": {"In30": [0.8, 0.38, 1.82], "In52": [1.39, 1.01, -1.47], "In4": [-1.63, 1.82, -0.06], "In34": [-1.62, -1.84, 1.04], "O85": [-2.59, 0.15, 0.78], "O70": [-0.38, 2.23, 1.73], "O69": [-2.08, 0.58, -1.88], "O66": [-0.03, 2.63, -1.14], "O217": [-0.48, -0.98, 2.72], "In41": [-1.04, -1.33, -2.59], "O128": [2.91, 0.06, 1.28], "O99": [0.85, -0.33, -3.11], "O226": [-0.14, -3.24, 0.96], "O194": [-2.47, -2.03, -1.15], "O233": [2.42, 2.54, -0.17], "O83": [3.32, -0.14, -1.49], "O58": [0.4, -2.87, -2.34], "O173": [1.76, 1.11, 3.59], "O71": [2.49, 2.15, -2.95], "O88": [-3.39, -2.02, 2.14], "O79": [-3.24, 3.27, -0.17], "In1": [-1.5, 2.98, 3.5], "O90": [-0.75, 1.88, 5.16], "In38": [1.32, 2.2, 5.27], "O84": [-3.91, -0.6, 4.5], "O185": [-1.72, -1.86, 5.72], "In13": [-2.74, -0.11, 6.13], "O60": [-3.63, 1.72, 6.4], "Hf146": [-1.72, 2.79, 6.93], "O56": [-1.38, 0.69, 7.52], "O174": [-4.12, -1.55, 7.07]}}, "change of HSE06's formation energy in a cell of twice the area, eV": -0.01}], "to_add_to_HSE06's_formation_energies_eV": {"with O from amorphous In₂O₃ that is in equilibrium with the element In": -2.47}, "agreement_of_the_functionals": {"formation_energies_of_one_sign": "2 of 3"}, "run_times": ["r²SCAN relaxation in our DFT code, 12 runs (249 to 250 atoms): 114 to 480 s each on 16 vCPUs (AMD EPYC, Intel Xeon).", "search of the defect's forms with the learned potential PET-MAD, 2 runs (249 atoms): 168 to 223 s each on 16 vCPUs (Intel Xeon).", "r²SCAN single point with a search for lower states in our DFT code, 4 runs (249 to 250 atoms): 163 to 346 s each on 32 vCPUs (AMD EPYC).", "r²SCAN rough single points on the proposed forms in our DFT code, 2 runs (249 atoms): 66 to 133 s each on 16 vCPUs (AMD EPYC).", "relaxations with a learned potential, and not DFT, 6 runs (249 atoms): 7 to 15 s each on one shared H100.", "HSE06 relaxation in our DFT code (250 atoms): 29 s on one H200.", "HSE06 single point with a search for lower states in our DFT code (250 atoms): 55 s on one H200.", "HSE06 relaxation in our DFT code, 3 runs (249 atoms): 436 to 2,495 s each on 32 vCPUs (AMD EPYC, AMD EPYC 9755).", "HSE06 single point with a search for lower states in our DFT code, 5 runs (249 atoms): 1,666 to 2,647 s each on 32 vCPUs (AMD EPYC, Intel Xeon).", "HISS single point with a search for lower states in our DFT code, 3 runs (249 atoms): 1,483 to 3,348 s each on 32 vCPUs (AMD EPYC, AMD EPYC 9755, Intel Xeon).", "HISS single point with a search for lower states in our DFT code (250 atoms): 83 s on one H200.", "TASK single point with a search for lower states in our DFT code, 4 runs (249 to 250 atoms): 154 to 820 s each on 32 vCPUs (AMD EPYC, AMD EPYC 9755, Intel Xeon).", "HSE06 relaxation in our DFT code, 4 runs (499 to 500 atoms): 877 to 4,858 s each on 60 vCPUs (AMD EPYC, Intel Xeon).", "HSE06 relaxation in our DFT code (499 atoms): 71 s on one H100."]}